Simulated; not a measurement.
{"formula": "Li2SnSe3", "space_group": "Cc", "property": "doping limits", "method": {"name": "r²SCAN+rVV10 supercells of the charged native defects, at one k-point, corrected for their size, and set against HSE06's band edges", "program": "VASP 6.6.1, with our DFT code for the band edges and the permittivity, and pydefect 0.10.1 for the correction", "known_error": "Where two crystals' limits differed by 0.75 eV or more, the one with the lower value had reached the higher measured carrier density in 26 of 26 p-type pairs, mostly against three oxides, and 36 of 47 n-type ones, and in wide gaps the limits can be too hopeful by 0.7 eV or more."}, "notes": ["The limits are from vacancies of Li, Sn and Se; interstitial Li, Sn and Se; the antisites Se on Li, Se on Sn, Li on Se, Sn on Li, Li on Sn and Sn on Se. Net charges are in brackets, with any spin. With its electrons paired, each is taken at its usual charges, or, if it has none, at growing charges of both signs, up to one that is too great for it, and beyond 4 only as far as its ions' full charges lead. Unpaired electrons are tried where one of those states has a level for them. A listed state needn't be the defect's stable one anywhere in the gap, and at a high charge may include carriers that the host traps beside it. The supercell has 48 atoms, and its images lie 10.6 Å apart. There, at one mean-value k-point, away from Γ, VASP relaxed 82 defect structures with PBEsol, and then, with r²SCAN+rVV10, each defect's best at each charge that it held. A relaxation stops, often at its first step in the second functional, once it is predicted to gain under 4 meV more in the first or 8 meV in the second, and that gain is counted. One that runs out of steps may have up to 50 meV left. The size correction (after Kumagai and Oba) uses a static permittivity of 7.1 to 9.6 by axis.", "A limit is the Fermi level at which the first of these native defects costs nothing, and says nothing of whether a dopant dissolves or is shallow.", "The remaining notes are on the crystal's structure and ground state.", "The gap in r²SCAN+rVV10 is typically 20 to 30% too narrow, by our tests."], "values": {"host_band_gap_eV": 2.21, "p_type_limit_above_valence_band_eV": null, "n_type_limit_below_conduction_band_eV": -0.04, "growth_for_these_limits": "the best for each doping"}, "structure": {"cell": {"a": 12.522, "b": 7.21, "c": 7.826, "beta": 120.98}, "sites": [["Li", "4a", 0, 0.0658, 0], ["Li", "4a", 0.1739, 0.4123, 0.5264], ["Sn", "4a", 0.3172, 0.0852, -0.0068], ["Se", "4a", 0.1235, 0.0972, 0.3746], ["Se", "4a", 0.2921, 0.4174, 0.897], ["Se", "4a", 0.4575, 0.0797, 0.3828]], "relaxed_in": "r²SCAN+rVV10", "starting_structure": "a measured one from the Crystallography Open Database"}, "ground_state": {"method": "r²SCAN+rVV10", "program": "our DFT code", "energy_above_hull_meV_per_atom": 0, "magnetic_order": "none"}, "notes_on_the_results": {"notes": ["Aligned by the mean electrostatic potential, HSE06's valence-band top lies 0.32 eV below r²SCAN+rVV10's, and its conduction-band bottom 0.21 eV above r²SCAN+rVV10's, whose gap is 1.68 eV with the supercell's settings. These values leave out spin–orbit coupling, which narrows the ground state's gap by 0.07 eV. The chemical potentials are bounded by the crystal's competing phases, calculated in our DFT code with r²SCAN+rVV10 at 0 K. Any lower form of its own formula is ignored.", "p-type limit: not settled, since the whole cell rearranged around one form of Se on Li (3+), which might pin first. The structures that did settle put it at 0.44 eV or more, counted from the valence-band top into the gap. With the Fermi level at that value, interstitial Li (+) costs nothing. This is with chemical potentials, counted from the elements at 0 K, of −2.18 eV for Li, −1.33 eV for Sn and 0.00 eV for Se, in equilibrium with elemental Se and solid SnSe₂ from the Materials Project.", "In that growth, with the Fermi level at the valence-band top, the formation energies, in the order in which the donors would pin it, are −0.44 eV for interstitial Li (+), −0.59 eV for Sn on Li (3+), −0.30 eV for Sn on Li (2+, spin 1/2), 0.37 eV for Se on Li (2+, spin 1/2), 0.22 eV for Se on Li (+), 0.76 eV for Se on Li (3+), 0.53 eV for interstitial Sn (2+), 0.28 eV for Sn on Li (+), 1.00 eV for interstitial Sn (3+, spin 1/2), 0.76 eV for the Se vacancy (2+), 1.20 eV for Li on Se (3+), 0.80 eV for Li on Se (2+, spin 1/2), 0.90 eV for Li on Se (+), 1.35 eV for the Se vacancy (+, spin 1/2) and 1.73 eV for interstitial Sn (+, spin 1/2). Where a defect costs more at a greater charge, by these energies it never takes that charge with the Fermi level in the gap. For a lower form of the Se vacancy (2+), interstitial Sn (4+), Se on Sn (2+) and a lower form of Li on Se (3+) there is only a rough estimate from PBEsol, by which each would pin the Fermi level later. Interstitial Li (+) has 5 Se at 2.54 to 3.04 Å and 3 Li at 2.70 to 3.07 Å.", "n-type limit: −0.04 eV, counted from the conduction-band bottom into the gap, and so inside the band. Only with the Fermi level there would the Li vacancy (−) cost nothing. By HSE06's edges that is too near the edge to tell whether n-type doping is hindered. This is in the growth that favours n-type doping most, with chemical potentials, counted from the elements at 0 K, of −1.91 eV for Li, −0.50 eV for Sn and −0.46 eV for Se, in equilibrium with solid Li₄SnSe₄ from the Materials Project and solid SnSe from the Materials Project.", "In that growth, with the Fermi level at the conduction-band bottom, the formation energies, in the order in which the acceptors would pin it, are 0.04 eV for the Li vacancy (−), 0.97 eV for Sn on Se (2−), 0.97 eV for the Se vacancy (2−), 1.46 eV for Li on Sn (3−), 3.15 eV for the Sn vacancy (4−), 1.58 eV for interstitial Se (2−), 1.63 eV for Li on Sn (2−, spin 1/2), 2.50 eV for Se on Li (3−), 1.97 eV for Se on Li (2−, spin 1/2), 2.96 eV for the Sn vacancy (3−, spin 1/2), 1.11 eV for the Se vacancy (−, spin 1/2), 1.50 eV for Se on Li (−), 1.56 eV for Li on Se (−), 1.69 eV for Sn on Se (−, spin 1/2) and 1.80 eV for interstitial Se (−, spin 1/2). Where a defect costs more at a greater charge, by these energies it never takes that charge with the Fermi level in the gap. For a lower form of Se on Li (3−), a lower form of Li on Se (−) and Li on Se (3−) there is only a rough estimate from PBEsol, by which each would pin the Fermi level later. Around the Li vacancy (−), its 4 nearest Se (at first 2.49 to 2.63 Å away) move about 0.2 Å inwards.", "A hole or an electron in a wide orbital that is made of a band's own states is taken to move with that band's edge from r²SCAN to HSE06. The formation energies above include that change, which is 0.21 eV for Se on Li (2−, spin 1/2)."]}, "run_times": {"this_property": ["Our DFT code, r²SCAN single point, 2 runs (12 atoms): 12 s (36 k-points) and 18 s (5×5×5 k-mesh) on 4 vCPUs (AMD EPYC 9R45).", "Our DFT code, r²SCAN single point with band energies, 3 runs (12 atoms): from 23 s (36 k-points, bands at 5 k-points) to 43 s (36 k-points, bands at 75 k-points) on 4 vCPUs (Intel Xeon), summing to 99 s.", "Our DFT code, HSE06 single point (12 atoms, 36 k-points): 84 s on 16 vCPUs (Intel Xeon).", "Our DFT code, r²SCAN DFPT Γ-point phonons, permittivity and Born charges with their ground state (12 atoms, 48 k-points, further k-points of its own for the field's response): 95 s on 16 vCPUs (AMD EPYC).", "pydefect, finite-size charge corrections, 112 runs: 2 to 3 s each on 4 vCPUs (AMD EPYC), summing to 4.5 min.", "Its runs, timed or not, include those on the perfect crystal, and any on an element, but not those behind its hull of competing phases."]}}